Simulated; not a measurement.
{"formula": "Li4AlNbO6", "space_group": "C2", "property": "band gap", "method": {"name": "HSE06, without phonons or spin–orbit coupling, but for the values that name the coupling", "program": "dft"}, "notes": ["HSE06's band edges were sought on its k-mesh, at points where the ground state's bands lie at or near their edges, and where its own levels pointed to a narrower gap. So a place that symmetry doesn't fix is usually taken from those bands, and is only rough.", "Coordinates of k are in the reciprocal axes of the conventional cell."], "structure": {"cell": {"a": 5.05, "b": 8.753, "c": 5.076, "beta": 109.28}, "sites": [["Li", "2a", 0, 0, 0], ["Li", "2a", 0, 0.3185, 0], ["Li", "2a", 0, 0.6783, 0], ["Li", "2b", 0, 0.1619, 0.5], ["Al", "2b", 0, 0.8299, 0.5], ["Nb", "2b", 0, 0.4956, 0.5], ["O", "4c", 0.2176, 0.6676, 0.7291], ["O", "4c", 0.2386, 0.839, 0.2745], ["O", "4c", 0.2466, 0.9808, 0.7255]], "relaxed_in": "r²SCAN", "starting_structure": "a calculated one from the Open Quantum Materials Database"}, "values": {"band_gap_eV": 5.36, "gap_type": "indirect", "valence_top_at": "near k = (0.26, 0.2, −0.07)", "conduction_bottom_at": "zone-boundary point k = (0, 0, 0.5)", "least_direct_gap_eV": 5.43, "least_direct_gap_at": "zone-boundary point k = (0, 1, 0)", "band_gap_with_spin_orbit_eV": 5.35}, "ground_state": {"method": "r²SCAN", "program": "dft", "energy_above_hull_meV_per_atom": 33, "band_gap_eV": 4.25, "magnetic_order": "none"}, "notes_on_the_results": {"notes": ["The gap with spin–orbit coupling is HSE06's, less the 0.01 eV that the coupling takes from the gap in r²SCAN on this structure."], "on_the_method": {"known_error": "In our tests on 35 oxides of early transition metals to which it gave over 4 eV, HSE06's gap was always wider than the measured one, mostly an edge of absorption, by 1.0 eV on average."}}, "run_times": {"this_property": ["HSE06 single point with band energies (12 atoms, 60 k-points, bands at 7 k-points): 29 s on 16 vCPUs (Intel Xeon).", "r²SCAN+SOC single point with band energies (12 atoms, 100 k-points, with a search for the band edges over many further k-points): 22 s on 16 vCPUs (AMD EPYC).", "Together these used 14 vCPU-minutes.", "Of these, the runs added for a study of the band edges with spin–orbit coupling (methods run: r²SCAN+SOC) used 5.9 vCPU-minutes.", "A calculation may also rest on runs that weren't added for it."]}}